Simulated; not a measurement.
{"formula": "TlAlMo2O8", "space_group": "P-3m1", "property": "phonon spectrum", "method": {"name": "harmonic phonons by finite displacements in r²SCAN", "program": "Our DFT code for the forces and phonopy 4.13 for the interpolation, with our own scripts for the force constants and sums", "known_error": "In our tests of r²SCAN, 11 of 136 crystals with a measured structure had an imaginary mode, and in 7 crystals whose lowest mode was at 20i to 73i cm⁻¹, VASP's lay within 9 cm⁻¹ of it."}, "notes": ["The force constants are from frozen waves at 4 distinct wavevectors, on a superlattice that is at least 11 Å across.", "The LO–TO splitting is from Born charges and ε∞ found by perturbation theory in our DFT code with r²SCAN.", "The zone's boundary is listed only where a wave doubles the cell.", "The dispersion's lines are in the reciprocal axes of the conventional cell, and run from Γ up to the wave that doubles the primitive cell. A point with * is interpolated, which is least sure for the lowest branches, and can make a real mode imaginary. At ζ = 0 the longitudinal modes have their shift for that direction.", "A negative frequency is an imaginary one.", "The vibrations are calculated without spin–orbit coupling, which can shift them with such heavy atoms.", "The remaining notes are on the crystal's structure and ground state.", "In a wide-gap oxide of Ti, V, Nb, Ta, Mo or W, the gap in r²SCAN is typically 0 to 15% below the measured edge of absorption, by our tests."], "caution": "Some of these results are doubtful; see the notes after them.", "structure": {"cell": {"a": 5.566, "c": 7.362}, "sites": [["Tl", "1a", 0, 0, 0], ["Al", "1b", 0, 0, 0.5], ["Mo", "2d", "1/3", "2/3", 0.2738], ["O", "2d", "1/3", "2/3", 0.0397], ["O", "6i", 0.1582, 0.8418, 0.3491]], "relaxed_in": "r²SCAN", "starting_structure": "a calculated one from the Materials Project"}, "values": {"has_imaginary_modes": true, "most_imaginary_frequency_cm-1": -22, "most_imaginary_at": "A", "highest_frequency_cm-1": 1023, "optical_frequencies_at_gamma_cm-1": [-22, 39, 39, 49, 49, 66, 160, 160, 163, 163, 166, 175, 297, 299, 299, 345, 345, 349, 349, 373, 373, 392, 424, 424, 463, 810, 810, 870, 870, 892, 946, 992, 1013], "frequencies_at_zone_boundary_cm-1": {"A": [-22, -15, -15, 43, 43, 47, 47, 52, 65, 132, 132, 169, 175, 192, 192, 297, 303, 303, 332, 332, 355, 355, 372, 372, 386, 426, 426, 532, 809, 809, 871, 871, 946, 952, 1006, 1011], "L": [-18, 40, 49, 51, 72, 76, 117, 132, 146, 158, 162, 186, 199, 223, 253, 268, 272, 297, 302, 312, 340, 352, 354, 378, 388, 428, 442, 459, 813, 870, 894, 896, 906, 966, 987, 1012], "M": [23, 28, 34, 39, 49, 82, 121, 123, 133, 172, 175, 180, 208, 232, 253, 265, 273, 291, 301, 308, 343, 346, 349, 384, 400, 429, 437, 463, 814, 869, 887, 890, 909, 968, 987, 1023]}, "dispersion_cm-1": {"(ζ, 0, 0)": {"ζ = 0": [-22, 0, 0, 0, 39, 49, 49, 49, 66, 160, 160, 163, 164, 166, 175, 297, 299, 302, 345, 345, 349, 373, 373, 388, 392, 424, 463, 469, 810, 810, 870, 892, 946, 978, 992, 1013], "ζ = 1/4*": [23, 30, 32, 38, 58, 63, 99, 112, 114, 139, 150, 165, 183, 196, 209, 288, 289, 300, 329, 334, 343, 359, 367, 382, 394, 427, 447, 467, 812, 842, 870, 896, 927, 978, 987, 1020], "ζ = 1/2": [23, 28, 34, 39, 49, 82, 121, 123, 133, 172, 175, 180, 208, 232, 253, 265, 273, 291, 301, 308, 343, 346, 349, 384, 400, 429, 437, 463, 814, 869, 887, 890, 909, 968, 987, 1023]}, "(ζ, ζ, 0)": {"ζ = 0": [-22, 0, 0, 0, 39, 49, 49, 49, 66, 160, 160, 163, 164, 166, 175, 297, 299, 302, 345, 345, 349, 373, 373, 388, 392, 424, 463, 469, 810, 810, 870, 892, 946, 978, 992, 1013], "ζ = 1/3*": [-20, 34, 34, 48, 122, 122, 127, 127, 141, 154, 154, 171, 219, 231, 231, 272, 283, 283, 294, 322, 348, 348, 360, 360, 402, 435, 441, 441, 847, 847, 889, 898, 898, 976, 976, 1023], "ζ = 1/2": [23, 28, 34, 39, 49, 82, 121, 123, 133, 172, 175, 180, 208, 232, 253, 265, 273, 291, 301, 308, 343, 346, 349, 384, 400, 429, 437, 463, 814, 869, 887, 890, 909, 968, 987, 1023]}, "(0, 0, ζ)": {"ζ = 0": [-22, 0, 0, 0, 39, 39, 49, 49, 83, 160, 160, 163, 163, 166, 175, 298, 299, 299, 345, 345, 349, 349, 373, 373, 392, 424, 424, 528, 810, 810, 870, 870, 946, 952, 1004, 1013], "ζ = 5/24*": [-22, 18, 18, 26, 31, 31, 51, 51, 79, 144, 144, 167, 175, 179, 179, 298, 300, 300, 339, 339, 353, 353, 372, 372, 390, 425, 425, 530, 810, 810, 870, 870, 946, 952, 1005, 1013], "ζ = 1/4*": [-22, 18, 18, 31, 31, 31, 51, 51, 77, 141, 141, 167, 175, 182, 182, 298, 301, 301, 338, 338, 353, 353, 372, 372, 389, 425, 425, 530, 810, 810, 870, 870, 946, 952, 1005, 1012], "ζ = 1/2": [-22, -15, -15, 43, 43, 47, 47, 52, 65, 132, 132, 169, 175, 192, 192, 297, 303, 303, 332, 332, 355, 355, 372, 372, 386, 426, 426, 532, 809, 809, 871, 871, 946, 952, 1006, 1011]}}, "density_of_states": {"bin_width_cm-1": 100, "percent_of_modes": [17, 19, 12, 21, 8, 0, 0, 0, 11, 9, 3], "percent_imaginary": 0.4}, "mean_frequency_cm-1": null, "zero_point_energy_meV_per_atom": null, "vibrational_entropy_J_per_K_mol_atoms": null, "isochoric_heat_capacity_J_per_K_mol_atoms": null}, "ground_state": {"method": "r²SCAN", "program": "our DFT code", "energy_above_hull_meV_per_atom": 0, "magnetic_order": "none"}, "notes_on_the_results": {"notes": ["There are imaginary modes at 3 of the 4 wavevectors that were calculated. The lowest calculated mode is 22i cm⁻¹ at A. It has 100% of its kinetic energy on O, and moves the atoms mostly perpendicular to c. O moves furthest. So the crystal would probably distort at 0 K, unless zero-point motion prevents it. Heat can make such a structure stable, which harmonic phonons can't show.", "The optical frequencies at Γ are without the shift of the longitudinal modes, which takes none above the highest.", "The sums over the modes don't count as values, since they need every mode to be real. With every imaginary mode, which is 0.4% of all, taken as a real one of the same size, the sums over the zone give a mean frequency of 382 cm⁻¹, a zero-point energy of 71.0 meV per atom, and at 298 K an entropy of 24.5 and a heat capacity of 18.4 J/(K·mol of atoms). The lowest gap in the spectrum runs from 254 to 264 cm⁻¹."]}, "run_times": {"this_property": ["Our DFT code, r²SCAN single point, 13 runs (12 atoms, 4×4×4 k-mesh): 11 to 29 s each on 4 vCPUs (AMD EPYC), summing to 5.3 min.", "Our DFT code, r²SCAN single point, 29 runs (24 atoms, 32 k-points): 11 to 23 s each on 16 vCPUs, summing to 6.9 min.", "Our DFT code, r²SCAN DFPT permittivity and Born charges with their ground state (12 atoms, 48 k-points, further k-points of its own for the field's response): 7 s on 16 vCPUs (AMD EPYC).", "phonopy, phonon spectrum and thermal properties from given force constants (12 atoms): 4 s on 4 vCPUs (AMD EPYC).", "phonopy, phonon density of states from given force constants (12 atoms): 2 s on 4 vCPUs (AMD EPYC).", "phonopy, phonon dispersion from given force constants (12 atoms): 2 s on 4 vCPUs (AMD EPYC).", "Together these used 2.2 vCPU-hours."]}}